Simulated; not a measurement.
{"formula": "Sn2Ta2O7", "space_group": "Fd-3m", "property": "relaxed structure and ground state", "method": {"name": "RPBE", "program": "dft", "in_general": "The crystal is relaxed with density functional theory in a plane-wave PAW code, using RPBE, a GGA functional, with spin. DFT starts from a learned potential's guess (PET-MAD or PET-OMat) where that lies near the starting structure, and from the starting structure too where the guess goes far. A few collinear magnetic orders are tried wherever a moment survives, and the relaxation keeps the starting symmetry unless such an order lowers it. All this is at 0 K, for perfectly ordered crystals, without zero-point energy, spin–orbit coupling, a Hubbard U or long-range dispersion forces."}, "values": {"volume_Å3_per_atom": 14.32, "density_g_per_cm3": 7.5, "formation_energy_eV_per_atom": -2.048, "band_gap_eV": 1.57, "least_direct_gap_eV": 1.7, "magnetic_order": "none"}, "structure": {"origin_choice": 2, "cell": {"a": 10.8}, "sites": [["Sn", "16c", 0, 0, 0], ["Ta", "16d", 0.5, 0.5, 0.5], ["O", "8a", 0.125, 0.125, 0.125], ["O", "48f", 0.439, 0.125, 0.125]], "relaxed_in": "RPBE", "starting_structure": "a calculated one from the Materials Project", "before_relaxation": {"space_group": "Fd-3m", "origin_choice": 2, "cell": {"a": 10.729}, "sites": [["Sn", "16c", 0, 0, 0], ["Ta", "16d", 0.5, 0.5, 0.5], ["O", "8a", 0.125, 0.125, 0.125], ["O", "48f", 0.438, 0.125, 0.125]]}}, "notes_on_the_results": {"notes": ["Relaxed Sn₂Ta₂O₇: space group Fd-3m, 22 atoms in the primitive cell, 14.32 Å³ per atom, 7.50 g/cm³", "Neighbours: Sn has 8 O (2 at 2.34 and 6 at 2.79 Å, the nearest two 180° apart). Ta has 6 O at 2.02 Å [TaO₆ octahedron]. O1 has 4 Sn at 2.34 Å. O2 has 2 Ta at 2.02 Å (142° apart) and 2 Sn at 2.79 Å. The shortest Sn–Sn distance is 3.82 Å, Sn–Ta 3.82 Å and Ta–Ta 3.82 Å.", "Formation energy: −2.048 eV per atom, from grey Sn (space group Fd-3m), bcc Ta (space group Im-3m) and O₂ molecules.", "Magnetism: no moments survive from a start with parallel spins.", "Band gap (RPBE): 1.57 eV, indirect, from L to Γ. The least direct gap is 1.70 eV, at L."]}, "run_times": {"this_calculation": ["RPBE single point, 2 runs (22 atoms): 8 s (3×3×3 k-mesh, spin-polarised) and 14 s (5×5×5 k-mesh) on 4 vCPUs.", "RPBE relaxation (22 atoms, 3×3×3 k-mesh, 5 steps): 14 s on 4 vCPUs (Intel Xeon).", "RPBE single point with band energies, 2 runs (22 atoms, 3×3×3 k-mesh): 11 s (bands at 8 k-points) and 16 s (bands at 21 k-points) on 4 vCPUs (Intel Xeon).", "Together these used 4.2 vCPU-minutes."]}}